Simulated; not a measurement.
{"formula": "TiVCu", "space_group": "P4/nmm", "property": "magnetic ordering temperature, exchange couplings and magnons", "method": {"name": "r²SCAN linear response, with a classical Monte Carlo", "program": "The DFT code and UppASD 6.0.2"}, "notes": ["The spins are turned slightly, with all the electrons free to relax, and the energy is mapped on E = −Σ J e·e over pairs of unit vectors, so a positive J favours parallel spins.", "The model leaves out anisotropy, which can hold a collinear order against a small gain.", "The Curie–Weiss temperature is much rougher than an ordering temperature, and can have the wrong sign where couplings compete.", "A coupling's neighbours are the number of such pairs that an atom of its first site has, on average.", "The remaining notes are on the crystal's structure and ground state.", "r²SCAN can give a metal moments that are too large, or that the real one lacks, and can choose the wrong order."], "caution": "Some of these results are doubtful; see the notes after them.", "values": {"neel_temperature_K": null, "mean_field_temperature_K": null, "curie_weiss_temperature_K": -510, "model_keeps_the_order": false, "magnon_bandwidth_meV": null, "mean_spins_with_what_they_induce_μB": {"V": 1.22}, "chief_couplings": [{"pair": "V–V", "distance_Å": 2.6, "neighbours": 4, "spins": "half opposed", "J_meV": -22.7}, {"pair": "V–V", "distance_Å": 3.11, "neighbours": 4, "spins": "opposed", "J_meV": -16.0}, {"pair": "V–V", "distance_Å": 4.4, "neighbours": 2, "spins": "parallel", "J_meV": 7.5}, {"pair": "V–V", "distance_Å": 4.4, "neighbours": 2, "spins": "parallel", "J_meV": -3.9}, {"pair": "V–V", "distance_Å": 5.11, "neighbours": 4, "spins": "parallel", "J_meV": 6.6}, {"pair": "V–V", "distance_Å": 5.11, "neighbours": 4, "spins": "opposed", "J_meV": -2.2}, {"pair": "V–V", "distance_Å": 6.22, "neighbours": 4, "spins": "parallel", "J_meV": -3.8}, {"pair": "V–V", "distance_Å": 6.74, "neighbours": 2, "spins": "parallel", "J_meV": -1.9}, {"pair": "V–V", "distance_Å": 6.74, "neighbours": 2, "spins": "opposed", "J_meV": 1.8}, {"pair": "V–V", "distance_Å": 6.95, "neighbours": 4, "spins": "opposed", "J_meV": 2.1}, {"pair": "V–V", "distance_Å": 6.95, "neighbours": 4, "spins": "opposed", "J_meV": -0.8}, {"pair": "V–V", "distance_Å": 8.8, "neighbours": 2, "spins": "parallel", "J_meV": 1.7}, {"pair": "V–V", "distance_Å": 8.8, "neighbours": 2, "spins": "parallel", "J_meV": 1.2}, {"pair": "V–V", "distance_Å": 8.8, "neighbours": 8, "spins": "half opposed", "J_meV": 0.0}]}, "structure": {"origin_choice": 2, "cell": {"a": 3.108, "c": 8.7}, "sites": [["Ti", "2c", 0.25, 0.25, 0.2382], ["V", "2c", 0.25, 0.25, 0.5802], ["Cu", "2c", 0.25, 0.25, 0.9269]], "relaxed_in": "r²SCAN", "starting_structure": "a calculated one from the Alexandria database"}, "ground_state": {"method": "r²SCAN", "program": "dft", "energy_above_hull_meV_per_atom": null, "magnetic_order": "antiferromagnetic"}, "notes_on_the_results": {"notes": ["The state that began with all its spins parallel has lost its moments, and lies 17 meV per spin above this order in r²SCAN, which is far less than parallel spins do in the model. So its spins don't follow the model, and none of these values can be relied on.", "In this calculation it is a metal. The moment on Ti (0.21 μB) counts as induced, and not as a spin. Induced moments are by Hirshfeld's partitioning.", "All of one atom's couplings add up to: V +70.1 meV. In such a sum each counts as positive where it favours this order. The model fades them out between 12 and 24 Å, and each sum is of the faded ones, though the chief couplings are given whole. Pairs that the crystal's symmetry relates have different couplings in this order, which no Heisenberg model on a rigid lattice would give. One cause may be that the order strains the cell, so that the pairs' lengths differ from those listed by up to 0.06 Å. The couplings are therefore averaged, and then add up to: V +48.2 meV. In the model, parallel spins lie 90 meV per spin above this order, with the structure held.", "Cooled in UppASD, the model ends in a spiral or canted state, 16 meV per spin below this order. That gain is 40.5% of the cooled state's energy. In that state the V–V pairs at 2.60 Å that are parallel in this order have a mean cosine of +0.31, and the V–V pairs at 3.11 Å that are opposed in this order have a mean cosine of −0.31. That is for the averaged couplings. With those that were calculated, a small turn lowers this order's energy markedly, so a canted state or another order may lie lower.", "In a classical Monte Carlo (UppASD) the cooled state orders at 151 K, against 313 K in mean field. Since that state isn't the collinear order that was calculated, neither of its temperatures is given as a value. Couplings from small turns may not hold so far from the calculated order, so they suggest only that turning some spins would lower it. In one direction its order has next to no stiffness, since its layers or chains are hardly coupled or since couplings cancel, and a lone layer or chain of such spins never quite orders. So the Monte Carlo's figure is only an estimate: the temperature at which the order spreads across the finite sample that was simulated, or across one of its layers. Whether and where the real crystal orders would depend on its anisotropy and on quantum fluctuations, which are left out.", "The response is on a k-mesh of 512 points, with a smearing of 0.1 eV.", "A metal's distant couplings converge slowly. In our test on 142 metals of up to 16 atoms, by the force theorem, a k-mesh 1.5 times as fine, with the couplings faded out by 36 Å, changed the mean-field temperature by a median 1%. It changed those stiffnesses and magnon speeds that we would give as values by a median 3%, and one in ten by over 14%, and it reversed the order's stability against small turns in 9 of the metals.", "The remaining notes are on the crystal's structure and ground state.", "The energy above the hull isn't given, since it didn't pass our checks.", "In its magnetic order, a distortion strains the crystal by up to 0.7%, which is averaged out in the structure that is given."]}, "run_times": {"this_property": ["r²SCAN single point (12 atoms, 96 k-points, spin-polarised, light settings): 12 s on 4 vCPUs (AMD EPYC).", "r²SCAN single point with exchange couplings (12 atoms, 512 k-points, spin-polarised): 16 min on 16 vCPUs (Intel Xeon).", "UppASD, classical Heisenberg Monte Carlo temperature scan with the model's ground state (4 spins and 2,784 couplings per cell, supercells of some thousands of spins): 17 min on 4 vCPUs (AMD EPYC).", "Together these used 5.5 vCPU-hours."]}}